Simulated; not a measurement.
{"material": "amorphous C₇₅Si₂₅ at 2.468 g/cm³", "family": "covalent amorphous films", "design": {"base": "C", "second": "Si", "second_percent": 25, "third": null, "third_percent": 0, "fourth": null, "fourth_percent": 0, "packing": 86}, "nominal_atomic_percent": {"C": 75.0, "Si": 25.0}, "method": "One cell of this glass, which learned potentials quenched from the melt and DFT then relaxed. One cell's values scatter about the glass's. Springs hindered gas molecules from forming while it was hot, and where there is Si they also hinder any O from bonding to C or H. The density is an input. So fast a quench leaves far more dangling bonds than a real film has, and the composition may really crystallise or unmix. VASP then calculated the cells in r²SCAN+rVV10 at one k-point, without spin. A cell counts as relaxed if no force is over 0.15 eV/Å. A learned potential proposes how the ions follow a strain or a field, and directions in which it slides are pinned. That can leave one cell's modulus a fifth too high. The moduli are Voigt's averages, an upper bound. Neighbours are counted within 0.4 Å of the sum of their covalent radii but not across four-membered rings, and their means are over the atoms other than hydrogen. The mean bond length averages each kind of bond's median, and leaves out bonds to hydrogen. The formation energy is from the elements' crystals and molecules, whose runs had their own cutoff and k-meshes, with no correction. The electrons' responses are plain r²SCAN's. The spectrum is of independent electrons on a finer mesh, with the empty bands raised by HSE06's shift. The index is at 633 nm, from ε∞ in a finite field, with that spectrum's dispersion. A defect's absorption can pull a cell's index below √ε∞.", "check_against_measurements": {"summary": "Against measurements on deposited films, at their measured densities, this method's mean error, and its root-mean-square error in a change, were: Young's modulus 15% high and 31% (9 cases, and 4 with no value); index 31% high and 76% (10 cases, and 7 with no value); dielectric constant κ 4% low and 23% (13 cases, and 1 with no value). Over amorphous materials of all sorts, they were 1% high and 2% for 50 bond lengths, and 1% high and 13% for 53 coordination numbers. The index did no better than predicting no change. No formation energy or thermal conductivity was compared.", "properties": {"Young's modulus": {"bar": "missed, with an error in a change of 31%, against a bar of 22% and 143% for predicting no change", "least_change_taken_as_resolved": "37%"}, "dielectric constant κ": {"bar": "missed, with an error in a change of 23%, against a bar of 15% and 40% for predicting no change", "least_change_taken_as_resolved": "27%"}, "mean bond length": {"bar": "missed, with an error in a change of 2.7% among films, against a bar of 2% and 22% for predicting no change", "least_change_taken_as_resolved": "4%"}, "mean coordination number": {"bar": "missed, with an error in a change of 13% (15% among films), against a bar of 10% and 69% for predicting no change", "least_change_taken_as_resolved": "17%"}}, "failed": {"refractive index": "an error in a change of 76%, against a bar of 3.5% and 18% for predicting no change"}}, "atoms_in_the_cell": {"C": 75, "Si": 25}, "density_g_per_cm3": 2.468, "youngs_modulus_gpa": 211.553, "mean_coordination": 3.38, "mean_bond_length_angstrom": 1.711, "formation_energy_ev_per_atom": 0.573, "pressure_gpa": 0.157, "bulk_modulus_gpa": 154.916, "shear_modulus_gpa": 83.132, "failures": [], "structure_from_the_learned_potential": {"cubic_cell_side_angstrom": 10.255, "positions_angstrom": {"C": [[8.514, 0.374, 1.268], [2.411, 8.451, 2.16], [4.345, 8.417, 9.79], [8.921, 0.499, 3.528], [7.39, 5.283, 0.095], [0.055, 0.29, 9.953], [6.073, 9.985, 1.287], [4.234, 9.906, 9.854], [3.599, 4.309, 8.605], [7.867, 6.145, 1.097], [8.977, 0.261, 5.926], [7.285, 0.198, 1.903], [6.584, 7.601, 5.191], [5.435, 6.291, 6.958], [0.384, 3.002, 9.454], [0.19, 3.609, 5.044], [5.349, 8.051, 3.003], [8.993, 7.804, 5.233], [9.194, 3.544, 4.615], [3.519, 4.57, 1.614], [0.895, 3.604, 0.151], [9.981, 7.229, 1.716], [2.533, 8.65, 3.426], [3.79, 1.137, 5.425], [6.446, 3.556, 8.99], [0.325, 7.36, 9.003], [6.11, 5.764, 2.943], [7.737, 3.437, 8.154], [7.417, 6.206, 2.425], [7.785, 7.566, 7.395], [6.762, 4.04, 0.224], [4.277, 1.488, 4.107], [0.831, 0.804, 4.53], [8.349, 4.807, 8.106], [7.466, 5.765, 8.952], [9.683, 0.558, 4.703], [5.676, 4.739, 3.823], [9.028, 6.92, 0.704], [8.157, 7.002, 3.286], [5.736, 2.29, 9.098], [4.002, 6.964, 6.844], [7.951, 1.232, 9.339], [10.027, 2.326, 8.291], [5.431, 8.771, 1.803], [6.603, 7.22, 6.629], [1.364, 1.204, 3.211], [8.076, 7.069, 8.702], [5.638, 0.191, 0.052], [3.976, 5.514, 9.426], [1.572, 7.306, 9.6], [1.039, 0.377, 0.729], [8.987, 8.21, 6.687], [9.475, 5.159, 7.414], [10.093, 7.636, 4.34], [4.904, 7.931, 0.697], [7.947, 3.346, 4.397], [1.953, 0.068, 7.479], [5.645, 1.635, 3.806], [0.582, 0.777, 2.029], [9.505, 0.565, 2.267], [4.936, 6.662, 2.634], [6.257, 3.392, 1.365], [5.519, 8.106, 4.48], [6.442, 1.195, 9.541], [4.029, 5.562, 0.647], [9.237, 7.25, 9.577], [8.915, 0.516, 10.202], [9.545, 7.277, 3.049], [7.834, 7.43, 4.58], [8.529, 2.265, 8.584], [6.607, 0.697, 4.25], [7.534, 0.312, 3.304], [9.38, 9.674, 6.976], [2.607, 8.82, 4.783], [4.639, 6.651, 1.215]], "Si": [[3.219, 1.371, 2.615], [4.924, 0.226, 6.675], [2.832, 10.022, 1.012], [7.116, 0.776, 6.001], [1.475, 7.065, 1.205], [4.221, 8.466, 5.728], [1.504, 3.267, 3.787], [6.513, 3.205, 3.173], [3.44, 0.557, 8.385], [3.915, 2.612, 9.25], [2.473, 4.156, 7.174], [3.34, 7.174, 8.757], [5.385, 4.6, 5.699], [0.257, 3.702, 6.929], [3.468, 3.041, 5.394], [0.03, 6.933, 7.24], [0.333, 0.374, 8.133], [1.632, 4.537, 1.578], [4.372, 2.931, 1.263], [1.342, 7.428, 5.316], [2.161, 0.261, 5.701], [2.929, 5.84, 5.648], [5.623, 5.223, 8.493], [7.107, 3.094, 6.198], [3.896, 5.265, 3.43]]}}, "structure_relaxed_by_dft": {"cubic_cell_side_angstrom": 10.255, "positions_angstrom": {"C": [[8.494, 0.334, 1.261], [2.423, 8.425, 2.178], [4.372, 8.41, 9.798], [8.905, 0.431, 3.522], [7.42, 5.23, 0.094], [0.031, 0.258, 9.943], [6.061, 9.991, 1.281], [4.221, 9.917, 9.88], [3.568, 4.321, 8.622], [7.874, 6.091, 1.117], [8.932, 0.222, 5.892], [7.248, 0.224, 1.902], [6.574, 7.646, 5.211], [5.444, 6.289, 6.96], [0.373, 3.02, 9.46], [0.235, 3.683, 5.019], [5.341, 8.082, 3.024], [8.969, 7.814, 5.258], [9.241, 3.53, 4.567], [3.542, 4.571, 1.57], [0.853, 3.633, 0.174], [9.986, 7.194, 1.743], [2.547, 8.628, 3.448], [3.81, 1.116, 5.424], [6.43, 3.553, 8.932], [0.333, 7.398, 9.014], [6.076, 5.781, 2.936], [7.726, 3.45, 8.107], [7.399, 6.179, 2.427], [7.768, 7.576, 7.429], [6.765, 3.981, 0.165], [4.247, 1.43, 4.077], [0.823, 0.766, 4.497], [8.353, 4.829, 8.093], [7.494, 5.759, 8.983], [9.657, 0.556, 4.699], [5.654, 4.685, 3.72], [9.05, 6.851, 0.731], [8.141, 6.967, 3.312], [5.71, 2.28, 9.04], [4.029, 6.989, 6.885], [7.933, 1.264, 9.351], [10.02, 2.343, 8.298], [5.43, 8.789, 1.818], [6.61, 7.232, 6.656], [1.357, 0.947, 3.193], [8.082, 7.074, 8.747], [5.635, 0.192, 0.04], [3.995, 5.529, 9.424], [1.592, 7.315, 9.585], [1.015, 0.284, 0.708], [8.931, 8.258, 6.71], [9.484, 5.191, 7.41], [10.083, 7.66, 4.361], [4.928, 7.93, 0.707], [7.992, 3.312, 4.333], [1.981, 0.078, 7.477], [5.603, 1.627, 3.718], [0.57, 0.628, 2.032], [9.484, 0.447, 2.264], [4.919, 6.703, 2.677], [6.239, 3.342, 1.296], [5.51, 8.144, 4.504], [6.421, 1.203, 9.53], [4.089, 5.561, 0.631], [9.244, 7.241, 9.606], [8.885, 0.51, 10.196], [9.537, 7.242, 3.078], [7.821, 7.405, 4.6], [8.514, 2.283, 8.582], [6.573, 0.721, 4.236], [7.497, 0.312, 3.301], [9.414, 9.704, 6.979], [2.607, 8.811, 4.81], [4.691, 6.644, 1.229]], "Si": [[3.117, 1.396, 2.653], [4.928, 0.207, 6.695], [2.837, 10.001, 1.026], [7.091, 0.718, 5.988], [1.486, 7.084, 1.213], [4.213, 8.471, 5.747], [1.726, 3.824, 3.952], [6.534, 3.155, 3.114], [3.464, 0.55, 8.394], [3.9, 2.624, 9.251], [2.475, 4.197, 7.184], [3.372, 7.197, 8.759], [5.333, 4.594, 5.622], [0.253, 3.72, 6.932], [3.527, 3.014, 5.499], [0.017, 6.959, 7.244], [0.354, 0.385, 8.119], [1.663, 4.577, 1.56], [4.339, 2.906, 1.238], [1.336, 7.428, 5.322], [2.15, 0.249, 5.694], [2.968, 5.882, 5.66], [5.614, 5.231, 8.484], [7.154, 3.086, 6.16], [3.846, 5.27, 3.416]]}}, "run_times": ["melt and quenches on learned NEPs in LAMMPS, and an anneal on PET-MAD-S 1.6, 6 runs (100 atoms): 3,554 to 4,284 s each on 4 vCPUs (AMD EPYC, Intel Xeon).", "r²SCAN+rVV10 relaxation in VASP, 5 runs (100 atoms): 269 to 1,449 s each on 16 vCPUs (AMD EPYC).", "r²SCAN response to a field in VASP (100 atoms): 2,216 s on 16 vCPUs (AMD EPYC).", "a step, with no result: 4,236 s on 16 vCPUs (Intel Xeon).", "r²SCAN+rVV10 force constants in VASP (100 atoms): 1,086 s on 16 vCPUs (AMD EPYC).", "r²SCAN+rVV10 elastic constants in VASP, 5 runs (100 atoms): 556 to 1,138 s each on 16 vCPUs (AMD EPYC).", "HSE06 levels in VASP, 3 runs (100 atoms): 68 to 104 s each on 16 vCPUs (AMD EPYC, Intel Xeon).", "r²SCAN optical spectrum in VASP, 3 runs (100 atoms): 311 to 555 s each on 16 vCPUs (AMD EPYC).", "r²SCAN response to a field in VASP, with no result, 2 runs: 37 to 64 s each on 16 vCPUs (AMD EPYC, Intel Xeon)."]}